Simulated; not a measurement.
{"formula": "BiCmI6", "space_group": "C2", "property": "refractive index and optical absorption", "method": {"name": "r²SCAN+rVV10 by independent particles, moved to HSE06's gap, without excitons, local fields, phonons or spin–orbit coupling", "program": "dft", "known_error": "We have no test on magnets, and in our tests on 54 other crystals with direct gaps over 1.2 eV, it missed the refractive index measured below the gap by 3% on average."}, "notes": ["Spin–orbit coupling, which is left out, narrows the band gap by an estimated 0.76 eV, and may move the onsets by as much. A solar cell's efficiency could be far from this one.", "The onsets share the error of HSE06's gap. We have no test on such magnets, and in our tests on four magnetic dioxides of actinides HSE06 missed the measured gap by 0.3 eV on average.", "Coordinates of k are in the reciprocal axes of the conventional cell.", "The remaining notes are on the crystal's structure and ground state.", "Nearly all the compounds of Cm from which the hull is built are copies of like elements' compounds, so a missing competing phase is likelier than usual.", "Without spin–orbit coupling, the gap in r²SCAN+rVV10 of a compound of Pb, Bi or Po can be far wider than the real one, as it is in PbTe and Bi₂Te₃.", "With spin–orbit coupling a gap in r²SCAN+rVV10 is usually too narrow, so it needn't be nearer the real one than the gap without.", "r²SCAN+rVV10 can choose the wrong magnetic order, or give one to a crystal that really has none."], "caution": "The crystal's structure or ground state is in some doubt; see the notes after the results.", "values": {"refractive_index_at_long_wavelengths": 2.28, "electronic_permittivity": 5.2, "refractive_index_at_589_nm": 2.42, "refractive_index_at_589_nm_by_polarisation": {"perpendicular to the ab plane": 2.39, "along a": 2.43, "along b": 2.43}, "birefringence_at_long_wavelengths": 0.035, "birefringence_at_589_nm": 0.045, "abbe_number": 12, "onset_of_direct_absorption_at_1_per_μm_eV": 3.7, "onset_above_band_gap_eV": 0.29, "onset_of_direct_absorption_at_10_per_μm_eV": 3.91, "direct_absorption_at_589_nm_per_μm": 0, "efficiency_of_an_ideal_solar_cell_0.5_μm_thick_by_direct_absorption_percent": 0.5}, "structure": {"cell": {"a": 7.597, "b": 13.149, "c": 7.433, "beta": 109.73}, "sites": [["Bi", "2a", 0, 0, 0], ["Cm", "2a", 0, 0.3333, 0], ["I", "4c", 0.246, 0.1669, 0.2577], ["I", "4c", 0.2482, 0.3348, 0.7461], ["I", "4c", 0.2482, 0.9984, 0.7463]], "relaxed_in": "r²SCAN+rVV10", "starting_structure": "a guess, made by putting other elements into another crystal's structure, with its cell estimated from like compounds, by learned potentials and a fit to DFT's volumes"}, "ground_state": {"method": "r²SCAN+rVV10", "program": "dft", "energy_above_hull_meV_per_atom": 9, "magnetic_order": "ferromagnetic", "kind_of_order_is_decided_in_this_method": false}, "notes_on_the_results": {"notes": ["Every transition is moved up by 0.80 eV, which makes the least direct gap 3.62 eV, as in HSE06. The band gap in HSE06 is 3.41 eV, and without a phonon or the flip of a spin nothing is absorbed between the two.", "The transition across r²SCAN+rVV10's least direct gap, at the zone-boundary point k = (0, 1, 0), is weak: its Kane energy 2|p|²/m is 0.09 eV, as a mean over polarisations. The first transition at that point whose mean Kane energy is 1 eV or more lies 0.51 eV higher.", "The polarisations' onsets lie close together: their spread, from where one reaches 1 per μm to where all do, is 0.02 eV.", "Up to 11 eV, the mean ε₂, smoothed by 0.1 eV, has peaks of 11 at 4.6 eV and 4.8 at 8.5 eV.", "In a magnet one shift for all transitions is crude, and those within an ion's own shell, which colour many such crystals, are missing. Local fields would lower the index and the absorption most for light polarised perpendicular to its layers. In our tests on four layered semiconductors, that index less the one within the layers was 0.2 to 0.6 too high, so a large birefringence may be half the real one, and a small one many times too small or of the wrong sign. If p, d or f levels of Bi, Cm and I form a band edge, spin–orbit coupling mixes them, which can brighten a weak or forbidden transition, though not one that parity forbids. r²SCAN+rVV10 misplaces the f levels of Cm, so the transitions from or to them are unreliable.", "The remaining notes are on the crystal's structure and ground state.", "The magnetic order is undecided, since the lowest states are too close to rank with confidence. The spins lie 7.4 Å or more apart and hardly couple, so they would be paramagnetic at all but the lowest temperatures.", "The gap depends on the order: in r²SCAN+rVV10 and on the same k-points, another state, with opposed spins and no net moment, has a gap that is 0.11 eV wider."]}, "run_times": {"this_property": ["HSE06 single point with band energies (8 atoms, 3×3×3 k-mesh, bands at 10 k-points, spin-polarised): 8.6 min on 16 vCPUs (AMD EPYC).", "r²SCAN+rVV10 single point with independent-particle optics, 2 runs (8 atoms, 180 k-points, spin-polarised): 92 s (1 k-point for the optics, 35 empty bands) and 9.5 min (70 empty bands, k·p interpolation between the k-points) on 16 vCPUs (AMD EPYC).", "Together these used 5.2 vCPU-hours."]}}